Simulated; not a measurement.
{"formula": "MnGeSe4", "space_group": "P2/m", "property": "lattice thermal conductivity", "of": {"temperature_K": 600}, "method": {"name": "the phonons' Boltzmann equation with three-phonon, four-phonon and isotope scattering but none by electrons or spins, and wave-like tunnelling between branches, on forces from r²SCAN+rVV10", "program": "The DFT code, phono3py 4.13 and FourPhonon 1.3, with our own scripts for the force constants", "known_error": "In our tests near 300 K, some in PBEsol, crystals that were too anharmonic for this method or had imaginary modes came out at 0.3 to 4 times the measured value."}, "notes": ["The crystal is taken as perfectly ordered, and any mixing of its elements on one kind of site, as in a solid solution, would usually lower the conductivity, and greatly if their masses differ widely.", "An element's sites are numbered in the order in which the structure lists them.", "The supercells' electrons are smeared by 0.2 eV, which weakens any anomaly that comes from the Fermi surface.", "Wavevectors q are in the reciprocal axes of the conventional cell.", "The remaining notes are on the crystal's structure and ground state.", "Without a U, r²SCAN+rVV10 can turn an insulating sulfide or selenide with moments into a metal, as r²SCAN did GaV₄S₈ in our tests, though most such metals had no gap in HSE06 either.", "r²SCAN+rVV10 can give a metal moments that are too large, or that the real one lacks, and can choose the wrong order."], "caution": "Some of these results are doubtful; see the notes after them.", "structure": {"cell": {"a": 6.25, "b": 3.55, "c": 6.342, "beta": 109.43}, "sites": [["Mn", "1a", 0, 0, 0], ["Ge", "1e", 0.5, 0.5, 0], ["Se", "2m", 0.2406, 0, 0.758], ["Se", "2n", 0.2403, 0.5, 0.2369]], "relaxed_in": "r²SCAN+rVV10", "starting_structure": "a calculated one from the Alexandria database"}, "values": {"conductivity_W_per_m_K": null}, "ground_state": {"method": "r²SCAN+rVV10", "program": "dft", "energy_above_hull_meV_per_atom": 67, "magnetic_order": "antiferromagnetic"}, "notes_on_the_results": {"notes": ["The conductivity isn't settled, since in displacements as large as thermal motion's at 600 K the cubic forces are 30.2% of the harmonic ones, and we trust force constants of the lattice at rest only up to 30%. Its phonons' widths are on average 2.6% of their frequencies. The fitted force constants give no imaginary phonon.", "The solution itself came to 4.49 W/(m K), as a mean over directions. That and the figures below may be far off, and count as no values. In our tests, crystals that were too anharmonic mostly came out at 0.4 to 0.9 times their measured conductivities, but CuI at 4 times. The force constants were fitted to the forces in 118 randomly displaced supercells, without the long-range forces of Born charges, which need a gap.", "By direction, the solution came to 6.05 W/(m K) along a, 6.67 along b and 1.33 along c, and its principal values are 0.74, 6.05 and 6.67. The lowest lies along the normal to a and b. Across weak bonds the value is the least sure: in three layered crystals, other random supercells moved it by 11 to 24%, and the ratio of the best direction to the worst by up to 37%.", "The forces are those of the antiferromagnetic state that was calculated, at 0 K. Heat that the spins carry is left out, and so is their scattering of phonons. That scattering would lower the lattice's part, above all where the spins are disordered. In r²SCAN+rVV10 the crystal has no gap, or one of under 0.1 eV. Heat that electrons carry, which is most of a good metal's, is left out, and so is their scattering of phonons. In our test, InAs, InSb and black phosphorus, whose calculated gaps are under 0.1 eV, came within 13% of their measured conductivities. Cu, TiC and θ-TaN came within 15% of the lattice's part in published calculations that have that scattering, but W was 4 times as high. Al was about 2 to 3.5 times as high as published even without it. TiN, HfN, TaC and NbC, which were checked for their high values, were 4 to 9 times as high as published lattice parts.", "The heat capacity is 1.85 MJ/(m³ K). In displacements as large as classical thermal motion's, the cubic forces are 30% of the harmonic ones. The strongest bonds set that figure, which says little of a loosely held atom. Over all the modes, most of which carry little heat, the phonons' widths are on average 2.6% of their frequencies. Four-phonon collisions make 11% of the scattering of those that carry the heat.", "Half of the heat is carried by phonons below 59 cm⁻¹, and nine tenths below 114, in a spectrum that reaches 294. Half is carried by free paths of over 19 nm, in modes that hold 3.1% of the heat capacity. Half is carried by phonons that are faster than 2.4 km/s, and half by those that live longer than 6.7 ps. These medians follow whichever modes still carry the heat, so more scattering can raise them. Those figures are of the mean over directions. In the worst one, half of the heat is carried by modes that hold 0.21% of the heat capacity, and the carriers' velocities have a median component that way of 1.2 km/s, and their lifetimes a median of 22 ps. In the best, those are 2.2%, 2.1 km/s and 6.1 ps.", "By frequency, in steps of 20 cm⁻¹ from zero, the shares of the heat are 8, 22, 20, 17, 14, 10, 3 and 2%, with 3% above 160. By branch, counted from the lowest at each wavevector, the first 6 carry 14, 25, 33, 12, 8 and 2%, and the other 12 together 6%.", "These are the 8 modes with the largest shares of the heat on this mesh of 2,299 wavevectors, each with its number of equivalent wavevectors, its frequency, speed and lifetime, and their joint share: branch 3 at q = (0, 1/19, 0), ×2, 22 cm⁻¹, 4.4 km/s, 54 ps, 1.3%; branch 3 at q = (0, 1/19, 1/11), ×4, 24 cm⁻¹, 4.1 km/s, 34 ps, 1.2%; branch 3 at q = (1/11, 0, 0), ×2, 23 cm⁻¹, 4.7 km/s, 39 ps, 1.0%; branch 3 at q = (1/11, 1/19, 0), ×4, 32 cm⁻¹, 4.5 km/s, 21 ps, 0.9%; branch 3 at q = (1/11, 1/19, −1/11), ×4, 32 cm⁻¹, 4.4 km/s, 22 ps, 0.9%; branch 3 at q = (1/11, 0, −1/11), ×2, 24 cm⁻¹, 4.6 km/s, 33 ps, 0.8%; branch 2 at q = (0, 1/19, 1/11), ×4, 16 cm⁻¹, 2.6 km/s, 50 ps, 0.7%; branch 2 at q = (0, 1/19, 0), ×2, 14 cm⁻¹, 2.8 km/s, 72 ps, 0.7%. The modes nearest Γ also stand for the longer waves that the mesh misses, so their shares, and those of the lowest frequencies, depend on the mesh.", "It would be 14% higher without four-phonon scattering, 1% higher with one isotope of each element, and 6% lower by relaxation times, which treat every collision as resisting the flow. Tunnelling between modes gives 3% of it, or 0.13 W/(m K), which is left out of the shares of the heat above. Our own correction for the longest sound waves, which phono3py's mesh samples poorly, gives 5% of the conductivity. In grains of 100 nm, whose walls scatter every phonon, it is 3.47 W/(m K), or 77% as much. That includes 0.13 W/(m K) of tunnelling, which was calculated again with the walls' scattering added to the modes' widths. Of the heat in those grains, tunnelling aside, half is carried below 68 cm⁻¹ and nine tenths below 120, and the lowest three branches carry 67%. With tunnelling, the conductivity within such a grain is 4.70 W/(m K) along a, 5.23 along b and 0.96 along c.", "By the fitted force constants, the lowest optical mode at Γ is 88 cm⁻¹, with 63% of its kinetic energy on Se (34% on Se2 and 29% on Se1), 21% on Ge and 16% on Mn; and the lowest mode of the waves that double the cell, at q = (0, 0, 1/2), is 22 cm⁻¹, moving the atoms mostly along b, with 70% of its kinetic energy on Se (36% on Se1 and 34% on Se2), 17% on Ge and 12% on Mn. Under 40 cm⁻¹ the fit can be off by tens of cm⁻¹, and can hide a weak instability. A mode can be low because its atoms are heavy, so these shares needn't show which atom is held most loosely.", "A separate calculation of its harmonic spectrum, by frozen waves, found no imaginary mode at its own wavevectors."]}, "run_times": {"this_property": ["Drawing of randomly displaced supercells: 1 s on 4 vCPUs (AMD EPYC).", "r²SCAN+rVV10 single point, 122 runs (spin-polarised): from 33 s (36 atoms, 24 k-points) to 1.9 min (60 atoms, 14 k-points) on 16 vCPUs (AMD EPYC), summing to 2.2 h.", "phono3py and FourPhonon, phonon Boltzmann transport with three-phonon scattering and randomly sampled four-phonon processes, after a fit of force constants to given forces (6 atoms, 2,299 three-phonon q-points): 8.8 min on 16 vCPUs (AMD EPYC).", "Together these used 37 vCPU-hours."]}}